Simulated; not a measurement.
{"formula": "PdAu4Bi10", "space_group": "R-3m", "property": "relaxed structure and formation energy", "method": {"name": "r²SCAN+rVV10", "program": "dft"}, "notes": ["A learned potential took the relaxation's first steps, and DFT finished it. No distortion of lower symmetry was looked for, except any that an order of spins or orbitals brings, so the crystal may be unstable against one.", "The values with spin–orbit coupling rest on a further run, with no atom moved. All the others leave it out. In our tests on four compounds of Pb, formation energies lay 0.12 eV per atom below measured enthalpies on average without the coupling, and 0.03 below with it.", "The hull is built from a list of measured and predicted phases of these elements, in the same method. Most of those were relaxed by a learned potential and then loosely by DFT, which in a few left the potential's cell as it was.", "In our tests the cohesive energies of 22 transition metals missed by 0.4 eV per atom on average, and a compound carries its elements' errors in proportion.", "Without spin–orbit coupling, which lowers free atoms of Tl, Pb, Bi and Po, the cohesive energy is too high.", "The states at the Fermi level are averaged over about 0.1 eV.", "A label such as Au1 counts that element's sites, in the structure's order.", "The formation energy is relative to fcc Pd (ferromagnetic in r²SCAN+rVV10, unlike the real metal; the moments lower that metal by about 10 meV per Pd atom), fcc Au and rhombohedral Bi.", "Our list of phases has no other structure of this formula, so none was compared."], "structure": {"cell": {"a": 4.93, "c": 59.599}, "sites": [["Pd", "3a", 0, 0, 0], ["Au", "6c", 0, 0, 0.2004], ["Au", "6c", 0, 0, 0.3991], ["Bi", "6c", 0, 0, 0.0481], ["Bi", "6c", 0, 0, 0.1498], ["Bi", "6c", 0, 0, 0.2514], ["Bi", "6c", 0, 0, 0.3484], ["Bi", "6c", 0, 0, 0.4492]], "relaxed_in": "r²SCAN+rVV10", "before_relaxation": {"source": "a calculated one from the Alexandria database", "space_group": "R-3m", "cell": {"a": 5.01, "c": 60.046}, "sites": [["Pd", "3a", 0, 0, 0], ["Au", "6c", 0, 0, 0.2005], ["Au", "6c", 0, 0, 0.399], ["Bi", "6c", 0, 0, 0.0481], ["Bi", "6c", 0, 0, 0.1498], ["Bi", "6c", 0, 0, 0.2515], ["Bi", "6c", 0, 0, 0.3483], ["Bi", "6c", 0, 0, 0.4492]]}}, "values": {"formation_energy_eV_per_atom": -0.024, "energy_above_hull_meV_per_atom": 26, "cohesive_energy_eV_per_atom": 3.04, "band_gap_eV": 0.0, "states_at_fermi_level_per_eV_per_atom": 0.27, "unenhanced_sommerfeld_coefficient_mJ_per_K2_per_mol_of_atoms": 0.63, "density_g_per_cm3": 11.85, "volume_Å3_per_atom": 27.88, "magnetic_order": "none", "formation_energy_with_spin_orbit_eV_per_atom": 0.033, "band_gap_with_spin_orbit_eV": 0.0, "states_at_fermi_level_with_spin_orbit_per_eV_per_atom": 0.29, "dimensions_of_bonding": 3, "is_polar": false, "nearest_neighbours_Å": {"Pd–Bi": 2.87, "Au–Bi": 2.99}, "neighbours": {"Pd": "8 Bi (2 at 2.87 and 6 at 2.98 Å) [cube]", "Au1 and Au2": "8 Bi at 2.99 to 3.04 Å [cube]", "Bi1": "1 Pd at 2.87 Å, 3 Au at 3.03 Å and 6 Bi (3 at 3.46 and 3 at 3.49 Å)", "Bi2, Bi3 and Bi5": "4 Au at 2.99 to 3.04 Å and 6 Bi at 3.49 Å", "Bi4": "3 Pd at 2.98 Å, 1 Au at 3.02 Å and 6 Bi (3 at 3.36 and 3 at 3.46 Å)"}, "lowest_mixture_of_other_formulas": [{"formula": "AuBi2", "space_group": "Pa-3", "share_of_atoms": 0.6, "formation_energy_eV_per_atom": -0.003, "structure_is_by_analogy": true}, {"formula": "PdAuBi2", "space_group": "P-3m1", "share_of_atoms": 0.267, "formation_energy_eV_per_atom": -0.178, "structure_is_from": "OQMD"}, {"formula": "Bi", "share_of_atoms": 0.133}], "energy_above_that_mixture_meV_per_atom": 26}, "notes_on_the_results": {"notes": ["The relaxed crystal is itself among the listed phases, one from Alexandria.", "No lower state came from starting with parallel spins."], "on_the_method": {"known_error": "On compounds with a large volume per atom in our tests, it missed measured formation enthalpies by 0.06 eV per atom and volumes by 1.7% on average. Its competing phases and elements may have used any of our builds. Put on one zero, their energies agreed within 0.13 meV per atom in nine of ten, but about one magnetic run in fifty ended in another state."}}, "run_times": {"relaxation_and_ground_state": ["The learned potential PET-MAD, first guess at the structure, which DFT may not use (15 atoms): 17 s on 4 vCPUs (AMD EPYC).", "r²SCAN+rVV10 single point, 2 runs (15 atoms): 23 s (100 k-points, light settings) and 32 s (25 k-points, spin-polarised) on 4 vCPUs (Intel Xeon).", "r²SCAN+rVV10 single point, 3 runs (15 atoms): from 9 s to 12 s (both of those: 100 k-points, spin-polarised, light settings) on 16 vCPUs (Intel Xeon), summing to 31 s.", "r²SCAN+rVV10 relaxation (15 atoms, 121 k-points, 5 steps): 12 s on 16 vCPUs (Intel Xeon).", "r²SCAN+rVV10 single point with band energies (15 atoms, 128 k-points, bands at 88 k-points): 28 s on 16 vCPUs (Intel Xeon).", "r²SCAN+rVV10 single point with density of states (15 atoms, 49 k-points, 392-point k-mesh for the density of states): 18 s on 16 vCPUs (Intel Xeon).", "r²SCAN+rVV10+SOC single point with density of states (15 atoms, 49 k-points, 392-point k-mesh for the density of states): 55 s on 16 vCPUs (Intel Xeon).", "Together these used 43 vCPU-minutes."]}}